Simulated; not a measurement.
{"formula": "BaMgGaAl2", "space_group": "Imm2", "property": "plasma frequency and Fermi velocity", "method": {"name": "r²SCAN", "program": "The DFT code and BoltzTraP2 26.3.1", "known_error": "In our tests on 28 metals, its plasma frequencies missed the measured ones by 13% in the median and were mostly too high, most of all in the magnets Fe and FeSn, at 1.7 and 2.6 times the measured."}, "notes": ["BoltzTraP2 interpolated the bands from 258 irreducible k-points. The sums over the Fermi surface are at 300 K, without spin–orbit coupling. The plasma frequency is Drude's, unscreened. All electrons are taken to have one mean free path λ, which isn't calculated. Correlations that make electrons heavier are left out."], "values": {"plasma_frequency_eV": 3.92, "rms_fermi_velocity_1e5_m_per_s": 6.21, "resistivity_times_mean_free_path_1e-16_ohm_m2": 21.7, "lowest_plasma_frequency_eV": 2.88, "highest_plasma_frequency_eV": 4.5, "resistivity_times_mean_free_path_along_best_axis_1e-16_ohm_m2": 17.4, "resistivity_times_mean_free_path_along_worst_axis_1e-16_ohm_m2": 32.5}, "structure": {"cell": {"a": 4.572, "b": 4.595, "c": 11.647}, "sites": [["Ba", "2a", 0, 0, 0], ["Mg", "2b", 0, 0.5, 0.2551], ["Ga", "2a", 0, 0, 0.3864], ["Al", "2a", 0, 0, 0.6142], ["Al", "2b", 0, 0.5, 0.7521]], "relaxed_in": "r²SCAN", "starting_structure": "a calculated one from the Alexandria database"}, "ground_state": {"method": "r²SCAN", "program": "dft", "energy_above_hull_meV_per_atom": 4, "magnetic_order": "none"}, "notes_on_the_results": {"notes": ["The plasma frequency is 4.50 eV along a, 4.19 along b and 2.88 along c, with a root mean square of 3.92. On their own k-mesh, these sums have 0.37 states per eV and atom at the Fermi level.", "The resistivity times λ is 17.4 × 10⁻¹⁶ Ω m² along a, 20.0 along b and 32.5 along c, with a harmonic mean of 21.7."]}, "run_times": {"this_property": ["r²SCAN single point with band energies, 2 runs (5 atoms, 432 k-points): 18 s (bands at 110 k-points) and 25 s (bands at 258 k-points) on 4 vCPUs (AMD EPYC).", "r²SCAN single point with band energies (5 atoms, 432 k-points, bands at 320 k-points): 13 s on 16 vCPUs (AMD EPYC).", "BoltzTraP2, band interpolation and Boltzmann transport, 2 runs (5 atoms, 4 bands): 9 s (110 irreducible k-points) and 11 s (258 irreducible k-points) on 4 vCPUs (AMD EPYC).", "Together these used 7.7 vCPU-minutes."]}}